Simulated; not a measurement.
{"formula": "BaMn2(PO4)2", "space_group": "C2", "property": "orbital make-up of the electronic states", "method": {"name": "r²SCAN+U (U = 1.7 eV on Mn), with Löwdin's projections of the states", "program": "our DFT code", "known_error": "In our tests on eleven compounds of Cr to Ni, VASP's U, which acts on other orbitals than our DFT code's, gave the d states 1 to 9 points more of the valence edge, in one made the lowest empty state another band's, and moved the d states' centre up by up to 0.4 eV and the anion's p down by up to 0.6 in the five where those were compared, while another choice of orbitals often changes a share by 10 to 60% of itself."}, "notes": ["Our DFT code projects the states on free atoms' orbitals, made orthogonal by Löwdin's method, and our own script averages over energy, so counts and shares are approximate.", "A shell's centre is the mean energy of the middle 80% of its filled states, over all its element's atoms, and its marks are the means around their 10% and 90% points. Its count includes its share of the bonds, so a formally empty shell has one too.", "What a shell has below the lowest energy that is counted, as in the 2s bands of N, O and F, is left out, so its count can be short.", "Energies are from the valence-band top, and states are counted down to −12 eV, or −17 for Ba 5p. A shell may have gaps between its marks, so its centre is a mean and needn't be a level. Weight in a distant band can pull a mark far out, and the centre too.", "The U lowers the filled states of the shell that it acts on and raises the empty ones, so these figures depend on its size.", "The shares of the highest filled and the lowest empty state are means over any states that are degenerate with them. Those within 0.3 eV can differ, since a flatter band nearby can outweigh that state.", "The empty d shell of Ba is projected on for the shares, and not for the counts.", "The d shell of Ba is wide enough to take in part of the neighbours' states, so its weight in the filled states can be too high.", "These states are calculated without spin–orbit coupling, which would split Ba 5p.", "The remaining notes are on the crystal's structure and ground state.", "In our tests on oxides of divalent Mn or Ni, the gap in r²SCAN with a U was mostly too narrow, by up to 1.8 eV.", "r²SCAN+U can choose the wrong magnetic order, or give one to a crystal that really has none."], "caution": "Some of these results are doubtful; see the notes after them.", "values": {"filled_shells": {"Ba 5p": {"electrons_per_atom": 6.0, "centre_eV": -11.57, "lower_mark_eV": -11.7, "upper_mark_eV": -10.6}, "Mn 3d": {"electrons_per_atom": 5.2, "centre_eV": -2.28, "lower_mark_eV": -5.0, "upper_mark_eV": -0.5}, "P 3p": {"electrons_per_atom": 1.0, "centre_eV": -6.18, "lower_mark_eV": -6.9, "upper_mark_eV": -3.8}, "O 2p": {"electrons_per_atom": 5.1, "centre_eV": -3.99, "lower_mark_eV": -7.2, "upper_mark_eV": -1.6}}, "shares_within_0.3_eV_of_the_valence_band_top_percent": {"Mn 3d": 52, "O 2p": 43, "P 3p": 1, "the rest": 4}, "shares_within_0.3_eV_of_the_conduction_band_bottom_percent": {"O 2p": 4, "Mn 3d": 3, "Ba 5d": 2, "P 3p": 1, "the rest": 91}, "shares_of_the_highest_filled_state_percent": {"Mn 3d": 51, "O 2p": 45, "the rest": 3}, "shares_of_the_lowest_empty_state_percent": {"Mn 3d": 2, "O 2p": 2, "Ba 5d": 2, "P 3p": 1, "the rest": 94}}, "structure": {"cell": {"a": 9.191, "b": 5.163, "c": 25.044, "beta": 90.12}, "sites": [["Ba", "2a", 0, 0, 0], ["Ba", "4c", -0.0097, 0.9151, 0.666], ["Mn", "4c", 0.1214, 0.4799, 0.1136], ["Mn", "4c", 0.2041, 0.389, 0.4468], ["Mn", "4c", 0.1838, 0.3773, 0.7778], ["P", "4c", 0.1523, 0.4351, 0.2477], ["P", "4c", 0.1365, 0.4436, 0.5797], ["P", "4c", 0.1788, 0.4538, 0.9114], ["O", "4c", 0.0218, 0.5172, 0.4067], ["O", "4c", 0.004, 0.5025, 0.7347], ["O", "4c", 0.051, 0.553, 0.9455], ["O", "4c", 0.1146, 0.4451, 0.8543], ["O", "4c", 0.1677, 0.14, 0.2504], ["O", "4c", 0.1501, 0.1488, 0.5849], ["O", "4c", 0.1842, 0.124, 0.0847], ["O", "4c", 0.1786, 0.5385, 0.523], ["O", "4c", 0.1854, 0.5416, 0.1911], ["O", "4c", 0.222, 0.1809, 0.9311], ["O", "4c", 0.2599, 0.5825, 0.2841], ["O", "4c", 0.2613, 0.0965, 0.3828]], "relaxed_in": "r²SCAN+U (U = 1.7 eV on Mn)", "starting_structure": "a calculated one from the Open Quantum Materials Database"}, "ground_state": {"method": "r²SCAN+U", "program": "our DFT code", "energy_above_hull_meV_per_atom": 8, "magnetic_order": "ferrimagnetic"}, "notes_on_the_results": {"notes": ["The highest energy at which Ba 5p holds most of the states is −11.41 eV, and the next band begins 2.30 eV above that.", "The rest of the states lies in shells that aren't named, such as most elements' outer s, or in no orbital, as between the atoms. At the conduction-band bottom it is so large that the named shells are a poor description. Most metals' empty p shells aren't projected on, so their neighbours' counts and shares take in part of that weight.", "The remaining notes are on the crystal's structure and ground state.", "The crystal lies 8 meV per atom above another structure of this formula, one from our own calculations in space group R-3.", "Its opposed Mn moments are equal, as in an antiferromagnet, and it counts as ferrimagnetic only because no symmetry relates their sites.", "In rougher runs, whose k-points may differ, another magnetic order lies only 2.6 meV per Mn above the one that is given, and has a gap in r²SCAN+U that is about 0.3 eV narrower."]}, "run_times": {"this_property": ["Our DFT code, r²SCAN+U single point with density of states, 2 runs (39 atoms, 108 k-points, 432-point k-mesh for the density of states, spin-polarised): 33 to 36 min each on 16 vCPUs (Intel Xeon).", "Of these, the runs added for the analysis of the shells (methods run: r²SCAN+U) used 9.7 vCPU-hours.", "Of these, the runs added for the analysis of the band edges (methods run: r²SCAN+U) used 8.8 vCPU-hours.", "A calculation may also rest on runs that weren't added for it."]}}